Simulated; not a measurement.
{"formula": "ScMg3Rh4", "space_group": "R-3m", "property": "electric field gradients and quadrupole couplings", "method": {"name": "r²SCAN", "program": "dft", "known_error": "In our tests on 74 crystals, 83 quadrupole couplings of various elements lay typically 10% from the measured ones, and within 25% four times in five, though small ones can be far off."}, "notes": ["The gradients are for atoms at rest. Vzz is the tensor's principal value of largest size. A coupling is the size of eQVzz/h, for the isotope's tabulated quadrupole moment Q (Stone, IAEA, INDC(NDS)-0833, 2021). A site's number counts its element's sites in the structure's order."], "caution": "Some of these results are doubtful; see the notes after them.", "values": {"sites": {"Sc": {"Vzz_1e21_V_per_m2": 0.02}, "Mg1": {"Vzz_1e21_V_per_m2": -0.06, "asymmetry": 0.0, "isotope": "25Mg", "quadrupole_coupling_size_MHz": 0.285, "highest_NQR_line_MHz": 0.085}, "Mg2": {"Vzz_1e21_V_per_m2": 0.02}, "Rh1": {"Vzz_1e21_V_per_m2": 2.71, "asymmetry": 0.0}, "Rh2": {"Vzz_1e21_V_per_m2": -2.36, "asymmetry": 0.0}}}, "structure": {"cell": {"a": 4.412, "c": 21.581}, "sites": [["Sc", "3a", 0, 0, 0], ["Mg", "3b", 0, 0, 0.5], ["Mg", "6c", 0, 0, 0.248], ["Rh", "6c", 0, 0, 0.1247], ["Rh", "6c", 0, 0, 0.3752]], "relaxed_in": "r²SCAN", "starting_structure": "a calculated one from the Alexandria database"}, "ground_state": {"method": "r²SCAN", "program": "dft", "energy_above_hull_meV_per_atom": 0, "magnetic_order": "none"}, "notes_on_the_results": {"notes": ["At Sc, a coarser mesh of k-points changes the gradient by 39%.", "At Mg1, Mg2, Rh1 and Rh2, a coarser mesh of k-points may change the gradient by up to a quarter, or by 0.04 × 10²¹ V/m² where it is small.", "At Sc the asymmetry comes out as 0.00, with Vzz along c (towards a neighbouring Rh), and 45Sc's coupling and highest NQR line as 0.112 and 0.024 MHz. Only Vzz is given as a value, and it shows only that the gradient is near zero, since in a metal so small a one may be mostly the k-mesh's noise.", "At Mg2 the asymmetry comes out as 0.00, and 25Mg's coupling and highest NQR line as 0.115 and 0.035 MHz. Only Vzz is given as a value, and it shows only that the gradient is near zero, since in a metal so small a one may be mostly the k-mesh's noise."]}, "run_times": {"this_property": ["r²SCAN single point with electric field gradients, 2 runs (8 atoms): 10 s (1,728 k-points) and 15 s (4,000 k-points) on 16 vCPUs (AMD EPYC)."]}}